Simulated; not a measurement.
{"formula": "FeF2", "space_group": "Pbcn", "property": "effective masses", "method": {"name": "r²SCAN+U without spin–orbit coupling or phonons, as the bare bands' conductivity masses, averaged over each edge's carriers at 300 K", "program": "The DFT code and BoltzTraP2 26.3.1"}, "notes": ["A carrier's mass is the harmonic mean over directions.", "The distance to the next band is the least at one k-point, among the states within 0.1 eV of the edge.", "The moments are held in their order, which a real crystal may have lost at 300 K. Another order, even of nearly the same energy, can halve or double a heavy mass.", "Values are capped at 50 mₑ. A heavier mass is only rough, and the interpolation's noise can make it far too light.", "These masses can depend strongly on the U, and with the same U two codes differed by a quarter in one of our tests. Real carriers in such a crystal may hop as small polarons, which are left out.", "The remaining notes are on the crystal's structure and ground state.", "In our tests on five chlorides and bromides, the gap in r²SCAN with a U was up to 1.5 eV too narrow. We have tested no fluoride, whose gap may be several eV too narrow.", "r²SCAN+U can choose the wrong magnetic order, or give one to a crystal that really has none."], "caution": "Some of these results are doubtful; see the notes after them.", "structure": {"cell": {"a": 4.819, "b": 5.621, "c": 5.411}, "sites": [["Fe", "4c", 0, 0.1556, 0.25], ["F", "8d", 0.2281, 0.1189, 0.5836]], "relaxed_in": "r²SCAN+U (U = 2.5 eV on Fe)", "starting_structure": "a calculated one from the Alexandria database"}, "values": {"electron_mass_mₑ": 0.55, "electron_masses_by_direction_mₑ": {"along c": 0.51, "along a": 0.56, "along b": 0.6}, "electron_density_of_states_mass_mₑ": 0.55, "effective_density_of_conduction_states_at_300_K_per_cm3": 1e+19, "conduction_bottom_at": "Γ", "distance_to_the_next_conduction_band_of_its_spin_eV": 0.46, "hole_mass_mₑ": 24, "hole_masses_by_direction_mₑ": {"along c": 14, "along a": 26, "along b": "over 50"}, "hole_density_of_states_mass_mₑ": 18, "effective_density_of_valence_states_at_300_K_per_cm3": 1.9e+21, "valence_top_at": "Γ", "distance_to_the_next_valence_band_of_its_spin_eV": 0.0}, "ground_state": {"method": "r²SCAN+U", "program": "dft", "energy_above_hull_meV_per_atom": 24, "magnetic_order": "antiferromagnetic"}, "notes_on_the_results": {"notes": ["Holes, whose edge lies at Γ: 13.7 mₑ along c, 26.5 along a and 80 along b, with a harmonic mean of 24.4. Their density-of-states mass, with all bands and valleys, is 18.1 mₑ. At the edge's own wavevector, the next band of its spin lies 0.08 eV lower. Among the states within 0.1 eV of the edge, that vertical distance falls to zero.", "The remaining notes are on the crystal's structure and ground state.", "The crystal lies 24 meV per atom above another structure of this formula, a measured one (COD 9007536) in space group P4_2/mnm."], "on_the_method": {"known_error": "We have no test on magnets or on bands as narrow as its holes', whose masses depend strongly on the functional and the U, and whose real carriers often hop as small polarons."}}, "run_times": {"this_property": ["r²SCAN+U single point with band energies, 5 runs (12 atoms, 250 k-points, spin-polarised): from 15 s (bands at 102 k-points) to 24 s (bands at 320 k-points) on 16 vCPUs (AMD EPYC), summing to 97 s.", "BoltzTraP2, band interpolation and Boltzmann transport (12 atoms, 6 bands, 361 irreducible k-points): 8 s on 4 vCPUs (AMD EPYC).", "Together these used 26 vCPU-minutes."]}}